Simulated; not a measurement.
{"title": "Selective deposition: MoO₂Cl₂ [dichlorodioxomolybdenum] on a layer of the inhibitor IMe [1,3-dimethylimidazol-2-ylidene] on bare TiN(100)", "layer": {"each_molecule_binds_by": "IMe → C₅H₇N₂* + ½ H₂", "molecules_in_the_full_cell": 6, "molecules_per_nm2": 3.4, "note": "The layer is taken as given here, whether or not it would form and last at a process's temperature."}, "notation": "A star marks what is bound to the surface, and an inhibitor's group is written as its formula in square brackets.", "series": [{"series": "Selective deposition: MoO₂Cl₂ [dichlorodioxomolybdenum] on a layer of IMe [1,3-dimethylimidazol-2-ylidene] on each surface", "what_changes": "the surface"}, {"series": "Selective deposition: each precursor on a layer of IMe [1,3-dimethylimidazol-2-ylidene] on bare TiN(100)", "what_changes": "the precursor"}, {"series": "Selective deposition: MoO₂Cl₂ [dichlorodioxomolybdenum] on a layer of each inhibitor on bare TiN(100)", "what_changes": "the inhibitor"}], "method": {"slab": "The slab was cut from the bulk crystal, with 4 atomic layers. The lowest 2 are held at the bulk's places. Its pattern was then repeated in a wider cell. Learned potentials proposed the layer's packing. For this record DFT relaxed all but the 80 held atoms of the slab's 244 (Ti₈₀C₃₀H₄₂N₉₂), in a periodic cell of 13.36 by 13.36 Å at 90° (1.78 nm²) that is 25 Å high. Those atoms and that height are the full layer's.", "dft": "Plane-wave PAW DFT, with a cutoff of 540 eV (around which the plane waves fade out), a 2×2 mesh of k-points shifted from Γ by 0.5 and 0.5 of a step, Gaussian smearing of 0.2 eV and a dipole correction. Each gas is one molecule in a box, at the same cutoff. Structures were converged on r²SCAN+rVV10's own forces, to 0.05 eV/Å, or at worst 0.1, unless a doubt says otherwise, by our optimiser, in which a learned potential only chooses the next point. Each energy is then a single point with a search for lower electronic states, magnetic ones included. The values in optB88-vdW and rev-vdW-DF2 are such single points on r²SCAN+rVV10's structures, and not those methods' own minima or saddles.", "search": "The structures were proposed by the potential PET-MAD (PET-MAD-S 1.6, learned from r²SCAN without spin), with D3(BJ) added. For binding, the whole precursor was dropped on the layer from up to 22 starts, and the lowest were briefly annealed with the layer. A reaction's own start counts as bound too, unless the potential's way in to it has a hump that would hinder it. A lower start behind such a hump is noted, or listed as a reaction if it binds by over 1.8 eV. Each search's energies count from the lowest, in DFT, of a few forms of the layer alone, among them any lower one that it had itself made. These reactions were searched, unless a note says otherwise: the sort that is fastest on the clean face and up to two others, at the roomiest places that the layer leaves, and the likeliest of a few sorts of attack on the inhibitor. For each, the precursor was lowered into the layer from up to 22 starts, held with its bonds half made, and annealed. The lowest structures were climbed to saddles, or scanned along those bonds. Where the top was low, the precursor was also drawn back out by stages, to look for a higher point on its way in. DFT then converged the best path's top and its products, but didn't follow the path between them. A saddle has a negative curvature in DFT along the reacting bonds, and may have soft unstable motions besides. Where none was reached, the top is a structure that springs held, without the springs' energy, which can lie above or below the true saddle. Where the way in has a top too, the values are for the one whose free energy at 500 K is estimated to be higher, and each rate takes whichever is higher by its own method and temperature. A second learned potential also annealed some of the best structures, and its structure is used where DFT found that clearly lower. A lower pose or path, or another reaction altogether, may exist.", "warnings": "The optimiser's points go through the program's interface for dynamics, which can warn of a trajectory's energy whenever the search jumps to an unrelated structure. A real change of electronic state at a given structure shows against its single point, and is then listed as a doubt.", "states": "All of these are r²SCAN+rVV10's, unless a key names another method. An atom's number is its place in the cell, and a bonded neighbour is any atom within about 1.3 times the sum of the covalent radii, which at a saddle can be a mere contact. Energies count from the surface before the step, with any arriving gas far away. Atoms' moments are Hirshfeld's. The dipole is the whole cell's, and is positive where its positive end is on top. The room above a site is the mean distance to the inhibitors' nearest heavy atom from points 1.5, 3 and 4.5 Å above it, each counted up to 6 Å. Positions are those of the precursor and the atoms that hold it, with the vacuum along +z.", "rates": "Rates are by transition-state theory, from each named method's energies on r²SCAN+rVV10's structures, with a value for each temperature. The spread is the range of the methods' logarithms. rev-vdW-DF2 and optB88-vdW are close kin, so their agreement shows little. Gases are ideal, with their translation, rigid rotation, symmetry number and spin. Vibrations from the clean face are r²SCAN+rVV10's harmonic ones for the same sort of state without the inhibitor, so they leave out any entropy that crowding takes. Estimated vibrations come from a rule of ours, which turns a gas's rigid motions into soft vibrations and is fitted to calculated ones, so their prefactors are only typical ones. On 919 calculated states, most of them outside that fit, it misses the free energy's thermal part by 12% on average (about 13-fold in a rate at 280 °C), and by far more with bulky ligands, so it's shifted to match a like calculated state where there is one. Every site is taken to cover 0.2 nm², to match the calculated one, to ignore its neighbours and to trap each molecule that strikes it while it's empty. Desorption follows from that by detailed balance. “At once” marks a constant over kT/h, about 10¹³ s⁻¹, where this theory fails and no spread is given. A reaction's rate is how fast an unreacted site is converted for good, if that were its only reaction. A product can fall back until its by-product leaves, or until a further step uses it up, which is assumed to take a second. Only the time that a site spends unreacted is counted, so a rate can exceed that step's. The rate includes the wait for a molecule, so it can't exceed the collisions, and methods that all reach that limit may still differ on the barrier. Tunnelling, other conformers and a weakly bound molecule's free gliding are left out, so the spread isn't the whole error. These are single steps on an ideal face, and not rates of growth."}, "known_errors": ["This method's transition states missed our check against measurements: r²SCAN+rVV10 put 18 of 19, mostly of small molecules on silicon and metals, lower against the gas than experiments do, and was off by 0.38 eV on average (76% of their mean size, or 3.7 decades in a rate at 250 °C), and rev-vdW-DF2 by 0.30 eV (59%). A second check judged r²SCAN+rVV10's mean errors by pass marks that we fixed beforehand. Its measurements are mostly of small molecules, and its desorptions mostly of weakly bound ones, near 200 K. The 55 free-energy barriers to desorption from metals were 22% off, mostly too high, which passes, but is no better than guessing one value for all (rev-vdW-DF2 was 30% off, mostly too low, and misses). Without Au and Ag r²SCAN+rVV10's error is 32%, which would miss. The 31 on bare oxides and graphite were 18% off, which passes (rev-vdW-DF2 was 29% off, and misses). The 20 prefactors of desorption were 1.5 decades off, mostly too high, which only just passes, but is no better than guessing one value for all. The 16 free-energy barriers to a first reaction on metals were 26% off, mostly too low, which misses (rev-vdW-DF2 was 26% off, mostly too low, and misses). The 14 free-energy barriers to a layer's decomposition on metals were 51% off, mostly too high, which misses, and is no better than guessing one value for all (rev-vdW-DF2 was 50% off, and misses). The worst was four times too high, in a perfect layer that left its fragments no free site, and 3 more layers gave no value. The 10 chances that a precursor reacts at a collision were 4.2 decades off, too high in 8, which misses, and is no better than guessing one value for all (rev-vdW-DF2 was 4.0 decades off, too high in 8, and misses). About half of those references are our estimates from the dose that saturates a face, whereas the calculation is for its best site. The 12 chances that H₂ or CH₄ reacts at a collision with a metal were 1.6 decades off, too high in 12, which passes (rev-vdW-DF2 was 1.0 decades off, too high in 10, and passes). The 43 full layers' densities were 27% off, which misses. On metals the outcome was right for 42 of 43 molecules that react on heating, and 18 of 27 that leave whole, which misses. Another 5 of its slowest cases hadn't ended. No rate was checked for a precursor of Mo, Ru or Hf, on a native oxide, or for any precursor on a layer.", "The layer is one packing in a small periodic cell, on an ideal slab, and a missing molecule repeats in every cell. A real layer has a range of gaps, and boundaries and dirt, and can spread aside to make room. A co-reactant can also change it, as by hydrolysing a silane's remaining ligands. So these numbers don't say whether a real film grows. No barrier in a layer has been checked against a measurement.", "Forty cases on layers were searched again, from another seed and with twice the effort. In r²SCAN+rVV10, 76 bound states moved by 0.06 eV on average (5% of the binding), and three were lower by 0.2 to 0.9 eV. 126 reactions' tops moved by 0.15 eV (13% of their mean distance from the gas's level): 12 were lower by 0.2 to 1.3 eV, and 14 higher by 0.2 to 1.0. So the fastest rate at 250 °C moved over a hundredfold on 17 of 75 faces. Both searches share their potentials and their rules for sites, and can miss the same path.", "Outside the rates, energies are electronic ones, extrapolated to no smearing, with no zero-point, thermal or entropy terms and no spin–orbit coupling. They hold for this slab and coverage, and the slab's size wasn't varied for this case.", "These are calculated steps on ideal slabs, and no forecast of whether or where a film grows, even where the methods agree. A rule that we built on such steps called 22 of 50 published cases of selective deposition rightly (44%), where always saying “no selectivity” gets 25."], "on_the_full_layer": {"doubts": ["Some of these results are doubtful; see the notes after them."], "the_layer_alone": {"room_above_the_roomiest_site_Å": 2.9, "work_function_eV": 1.55, "dipole_e_Å": 0.93}, "binding": {"doubts": ["Some of these results are doubtful; see the notes after them."], "value": {"quantity": "adsorption energy of the whole precursor, which is negative where it binds", "eV": {"r²SCAN+rVV10": -3.72, "optB88-vdW": -3.22, "rev-vdW-DF2": -2.96}, "agreement": "The slab's 3 methods with dispersion agree on the sign, and span 0.76 eV, or 20% of r²SCAN+rVV10's value."}, "held_by": "bonding of its O to the face's Ti, bonding of its Mo to the face's N and bonding of its Cl to the face's Ti", "shortest_distances_Å": {"its Mo to the face's N": 2.14, "its O to the face's Ti": 1.89}, "height_of_its_Mo_above_the_undisturbed_layer's_highest_heavy_atom_Å": -2.5, "bader_charge_of_the_bound_molecule_e": -1.65, "notes": ["optB88-vdW's values are less sure, since the program warned of the bound precursor and the layer alone (density in vacuum).", "rev-vdW-DF2's values are less sure, since the program warned of the bound precursor and the layer alone (density in vacuum)."], "notes_on_the_results": {"doubts": ["The program warned of the electronic state or energy of the bound precursor (density in vacuum)."]}}, "reactions": [{"sort": "scission of its Mo–Cl bond", "equation": "MoO₂Cl₂ → MoO₂Cl* + Cl*", "outcome": "Its products didn't keep their bonds as DFT relaxed them."}], "not_searched": ["No attack on the inhibitor was searched, since none of the usual sorts suits it and this precursor."], "note_on_the_rates": "The bound precursor hardly leaves at these temperatures, so its metal is taken up however slowly it then reacts.", "rates": {"celsius": [250, 400, 550], "gas_pressure_Pa": 10, "log10_collisions_with_a_site_per_second": [4.2, 4.2, 4.1], "the_whole_molecule": {"vibrations": "estimated", "entropy_of_adsorption_J_per_mol_K_at_400_C_and_1_bar": -214, "desorption": {"log10_prefactor_per_second_at_400_C": 19.1, "arrhenius_activation_energy_eV_at_400_C": {"r²SCAN+rVV10": 3.65, "rev-vdW-DF2": 2.89, "optB88-vdW": 3.15}, "log10_rate_constant_per_second": {"r²SCAN+rVV10": [-16.0, -8.2, -3.2], "rev-vdW-DF2": [-8.7, -2.5, 1.4], "optB88-vdW": [-11.3, -4.5, -0.2], "spread": [7.3, 5.7, 4.6]}}, "log10_share_of_sites_taken_if_it_did_not_react": {"r²SCAN+rVV10": [0.0, 0.0, 0.0], "rev-vdW-DF2": [0.0, 0.0, 0.0], "optB88-vdW": [0.0, 0.0, 0.0], "spread": [0.0, 0.0, 0.0]}}}, "notes_on_the_results": {"doubts": ["The program warned of the electronic state or energy of the layer alone (density in vacuum).", "No reaction with lasting products was found, which doesn't show that there is none."]}}, "on_the_layer_with_one_molecule_missing": {"doubts": ["Some of these results are doubtful; see the notes after them."], "the_layer_alone": {"room_above_the_roomiest_site_Å": 3.1, "work_function_eV": 1.69, "dipole_e_Å": 0.81}, "binding": {"doubts": ["Some of these results are doubtful; see the notes after them."], "value": {"quantity": "adsorption energy of the whole precursor, which is negative where it binds", "eV": {"r²SCAN+rVV10": -4.77, "optB88-vdW": -4.36, "rev-vdW-DF2": -4.06}, "agreement": "The slab's 3 methods with dispersion agree on the sign, and span 0.71 eV, or 15% of r²SCAN+rVV10's value."}, "held_by": "bonding of its O to the face's Ti, bonding of its Mo to the face's N and bonding of its Cl to the face's Ti", "shortest_distances_Å": {"its Mo to the face's N": 2.17, "its O to the face's Ti": 1.9}, "height_of_its_Mo_above_the_undisturbed_layer's_highest_heavy_atom_Å": -2.4, "bader_charge_of_the_bound_molecule_e": -1.59, "notes": ["optB88-vdW's values are less sure, since the program warned of the bound precursor and the layer alone (density in vacuum).", "rev-vdW-DF2's values are less sure, since the program warned of the bound precursor and the layer alone (density in vacuum)."], "notes_on_the_results": {"doubts": ["The program warned of the electronic state or energy of the bound precursor (density in vacuum)."]}}, "reactions": [{"sort": "scission of its Mo–Cl bond", "equation": "MoO₂Cl₂ → MoO₂Cl* + Cl*", "outcome": "DFT converged a saddle, which in the learned potential leads from the whole precursor to the products. On the way in between the inhibitors, the potential found no hump that lay above both its own top of the reaction and a level 1.1 eV under the gas.", "doubts": ["Some of these results are doubtful; see the notes after them."], "values": [{"quantity": "energy of the saddle, from the layer and the gas apart", "eV": {"r²SCAN+rVV10": -3.84, "optB88-vdW": -3.38, "rev-vdW-DF2": -3.05}, "agreement": "The slab's 3 methods with dispersion agree on the sign, and span 0.79 eV, or 21% of r²SCAN+rVV10's value."}, {"quantity": "barrier, from the bound precursor to the saddle", "eV": {"r²SCAN+rVV10": 0.94, "optB88-vdW": 0.98, "rev-vdW-DF2": 1.01}, "agreement": "The slab's 3 methods with dispersion span 0.07 eV, or 7% of r²SCAN+rVV10's value."}, {"quantity": "that top less the same reaction's on the clean face, each from its own reactants apart, in its own cell and at its own best site, which needn't be the same one", "eV": {"r²SCAN+rVV10": 0.12, "optB88-vdW": 0.1, "rev-vdW-DF2": 0.2}, "agreement": "The slab's 3 methods with dispersion agree on the sign, and span 0.10 eV, or 83% of r²SCAN+rVV10's value."}, {"quantity": "reaction energy with all the products on the surface, from the layer and the gas apart", "eV": {"r²SCAN+rVV10": -4.04, "optB88-vdW": -3.63, "rev-vdW-DF2": -3.3}, "agreement": "The slab's 3 methods with dispersion agree on the sign, and span 0.74 eV, or 18% of r²SCAN+rVV10's value."}], "notes": ["optB88-vdW's values are less sure, since the program warned of the products on the surface and the layer alone (density in vacuum).", "rev-vdW-DF2's values are less sure, since the program warned of the reaction's top, the products on the surface and the layer alone (density in vacuum)."], "states": [{"state": "the reaction's top", "energy_eV": -3.84, "lengths_Å": {"Mo231–Cl235": 3.54, "Mo231–Ti136": 3.1, "Cl235–Ti136": 2.65}, "height_of_its_Mo_above_the_undisturbed_layer's_highest_heavy_atom_Å": -2.4, "bonded_neighbours_Å": {"Ti136": "N153 2.10, N154 2.12, N116 2.16, N141 2.16, N142 2.18, Cl235 2.65", "Mo231": "O232 1.86, O233 1.87, N142 2.09, Cl234 2.39", "Cl235": "Ti136 2.65, Ti130 2.84"}, "bader_charges_e": {"Ti136": 1.84, "Mo231": 1.69, "Cl235": -0.73}, "moments_muB": {"cell": 1.02, "Ti136": -0.09, "Mo231": 1.04, "Cl235": 0.02}, "work_function_eV": 2.76, "dipole_e_Å": -0.27}, {"state": "the products on the surface", "energy_eV": -4.04, "lengths_Å": {"Mo231–Cl235": 4.69, "Mo231–Ti136": 2.96, "Cl235–Ti136": 3.67}, "height_of_its_Mo_above_the_undisturbed_layer's_highest_heavy_atom_Å": -2.5, "bonded_neighbours_Å": {"Ti136": "N116 2.06, N153 2.09, N141 2.13, N154 2.13, N142 2.15", "Mo231": "O232 1.82, O233 1.88, N142 2.09, Cl234 2.33", "Cl235": "Ti130 2.39"}, "bader_charges_e": {"Ti136": 1.8, "Mo231": 1.62, "Cl235": -0.69}, "work_function_eV": 2.49, "dipole_e_Å": -0.01}], "positions_Å": {"the reaction's top": "N116 6.69 6.68 10.29; Ti130 5.37 9.32 12.30; Ti136 6.64 6.74 12.45; Ti139 7.98 4.01 12.47; Ti140 10.72 5.36 12.50; N141 5.99 4.69 12.31; N142 8.69 6.01 12.39; N153 4.63 7.33 12.27; N154 7.39 8.71 12.27; Mo231 8.75 5.71 14.46; O232 7.92 4.05 14.38; O233 10.62 5.58 14.39; Cl234 8.56 5.86 16.83; Cl235 6.04 7.98 14.71"}, "notes_on_the_results": {"doubts": ["The program warned of the electronic state or energy of the products on the surface (density in vacuum)."]}}], "not_searched": ["No further reaction was searched, since in the learned potential the precursor reacts freely with the face itself."], "note_on_the_rates": "The bound precursor hardly leaves at these temperatures, so its metal is taken up however slowly it then reacts.", "rates": {"celsius": [250, 400, 550], "gas_pressure_Pa": 10, "log10_collisions_with_a_site_per_second": [4.2, 4.2, 4.1], "the_whole_molecule": {"vibrations": "estimated", "entropy_of_adsorption_J_per_mol_K_at_400_C_and_1_bar": -214, "desorption": {"log10_prefactor_per_second_at_400_C": 19.1, "arrhenius_activation_energy_eV_at_400_C": {"r²SCAN+rVV10": 4.7, "rev-vdW-DF2": 3.99, "optB88-vdW": 4.29}, "log10_rate_constant_per_second": {"r²SCAN+rVV10": [-26.2, -16.1, -9.7], "rev-vdW-DF2": [-19.3, -10.8, -5.3], "optB88-vdW": [-22.3, -13.0, -7.2], "spread": [6.9, 5.3, 4.4]}}, "log10_share_of_sites_taken_if_it_did_not_react": {"r²SCAN+rVV10": [0.0, 0.0, 0.0], "rev-vdW-DF2": [0.0, 0.0, 0.0], "optB88-vdW": [0.0, 0.0, 0.0], "spread": [0.0, 0.0, 0.0]}}, "reactions": [{"equation": "MoO₂Cl₂ → MoO₂Cl* + Cl*", "note": "By r²SCAN+rVV10 at 250 °C its product mostly falls back, so its rate rests on the assumed further step, and would be higher if that is quicker.", "vibrations": "from the clean face and estimated", "over_its_transition_state_from_the_bound_molecule": {"log10_prefactor_per_second_at_400_C": 13.2, "arrhenius_activation_energy_eV_at_400_C": {"r²SCAN+rVV10": 1.0, "rev-vdW-DF2": 1.07, "optB88-vdW": 1.04}, "log10_rate_constant_per_second": {"r²SCAN+rVV10": [3.6, 5.8, 7.1], "rev-vdW-DF2": [3.0, 5.2, 6.7], "optB88-vdW": [3.2, 5.4, 6.9], "spread": [0.6, 0.6, 0.4]}}, "log10_reverse_rate_constant_per_second": {"r²SCAN+rVV10": [10.3, 10.7, 11.0], "rev-vdW-DF2": [9.8, 10.3, 10.7], "optB88-vdW": [9.8, 10.3, 10.7], "spread": [0.5, 0.4, 0.3]}, "log10_rate_of_first_reaching_its_product_per_site_per_second": {"r²SCAN+rVV10": [3.5, 4.1, 4.1], "rev-vdW-DF2": [2.9, 4.1, 4.1], "optB88-vdW": [3.2, 4.1, 4.1], "spread": [0.6, 0.0, 0.0]}, "log10_rate_per_site_per_second": {"r²SCAN+rVV10": [-6.6, -4.9, -3.8], "rev-vdW-DF2": [-6.8, -5.1, -4.0], "optB88-vdW": [-6.6, -4.9, -3.8], "spread": [0.2, 0.2, 0.2]}}]}, "notes_on_the_results": {"doubts": ["The program warned of the electronic state or energy of the layer alone (density in vacuum)."]}}, "run_times": ["annealing of the layer with the learned potential PET-MAD and D3(BJ), 2 runs (230 to 244 atoms): 786 to 928 s each on 16 vCPUs (AMD EPYC).", "search for the precursor's poses on the layer with the learned potential PET-MAD and D3(BJ), 2 runs (235 to 249 atoms): 1,363 to 1,790 s each on 16 vCPUs (AMD EPYC).", "search for the precursor's reaction in the layer with the learned potential PET-MAD and D3(BJ), 2 runs (235 to 249 atoms): 3,236 to 4,182 s each on 16 vCPUs (AMD EPYC).", "r²SCAN+rVV10 relaxation of a molecule in the DFT code, with the learned potential PET-MAD choosing the steps (5 atoms): 22 s on 8 vCPUs (AMD EPYC).", "r²SCAN+rVV10 single point of a molecule in the DFT code, with a search for lower electronic states (5 atoms): 33 s on 8 vCPUs (AMD EPYC).", "r²SCAN+rVV10 relaxation, with the learned potential PET-MAD choosing the steps, 7 runs (230 to 249 atoms): 218 to 1,210 s each on 16 vCPUs (AMD EPYC, Intel Xeon).", "anneals by molecular dynamics, and relaxations with a learned potential, and not DFT, 3 runs (235 to 249 atoms): 180 to 215 s each on one shared H100.", "r²SCAN+rVV10 single point, with a search for lower electronic states, 6 runs (230 to 249 atoms): 1,481 to 4,580 s each on 16 vCPUs (AMD EPYC, Intel Xeon).", "rev-vdW-DF2 single point, with a search for lower electronic states, 5 runs (230 to 249 atoms): 322 to 1,715 s each on 16 vCPUs (AMD EPYC, Intel Xeon).", "optB88-vdW single point, with a search for lower electronic states, 5 runs (230 to 249 atoms): 564 to 803 s each on 16 vCPUs (AMD EPYC, Intel Xeon).", "rev-vdW-DF2 single point of a molecule in the DFT code, with a search for lower electronic states (5 atoms): 16 s on 8 vCPUs (AMD EPYC).", "optB88-vdW single point of a molecule in the DFT code, with a search for lower electronic states (5 atoms): 15 s on 8 vCPUs (AMD EPYC).", "r²SCAN+rVV10 search for a saddle in the DFT code, with the learned potential PET-MAD choosing the steps (235 atoms): 1,984 s on 16 vCPUs (Intel Xeon).", "r²SCAN+rVV10 search for a saddle in the DFT code, with the learned potential PET-MAD choosing the steps (235 atoms): 1,579 s on 32 vCPUs (AMD EPYC).", "r²SCAN+rVV10 single point, with a search for lower electronic states (235 atoms): 817 s on 32 vCPUs (Intel Xeon).", "rev-vdW-DF2 single point, with a search for lower electronic states (235 atoms): 459 s on 32 vCPUs (Intel Xeon).", "optB88-vdW single point, with a search for lower electronic states (235 atoms): 380 s on 32 vCPUs (AMD EPYC)."]}